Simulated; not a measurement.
{"material": "amorphous SiO₂/largely crystalline HfO₂ with an oxide layer of 50% Ga and 50% Sc, at 3.6×10¹⁴ cations/cm²", "family": "thinner and thicker dipole layers between amorphous silica and largely crystalline hafnia", "design": {"dopant": "Sc", "codopant": "Ga", "share": 50, "cations": 4}, "added_cations_1e14_per_cm2": {"Ga": 1.81, "Sc": 1.81}, "method": "Learned potentials made this structure. NEP89 quenched the two films, and PET-MAD relaxed them, and then, with every mass set to 25 u, melted the middle of the stack at 5000 K, held it at 3200 K for 4.5 ps, cooled it to 1400 K in 9 ps and then to 100 K, and relaxed it. r²SCAN at 500 eV (PAW, Γ point, dipole correction) then relaxed it for up to 12 steps, towards 0.12 eV/Å. Atoms tagged 0 stayed where the potentials put them, and those tagged 2 moved as one body. The undoped stacks' and crystalline oxides' values were calculated beforehand in the DFT code, with the same PAW files. A threshold shift is the vacuum step of a blank, which is the same stack with a layer of HfO₂, less this stack's. The blank's layer has as many cations as this one. What HSE06 adds to the blank is taken from a blank with eight. No cell was tested for whether bonds still join the silica to the hafnia.", "check_against_measurements": "At this dose the method failed its check. With La, Al and Y, mean shifts from the blank were 0.165 V off, where predicting no shift gives 0.166, though the three came out in the measured order. From the stack with no layer, which wasn't the check's zero, they were 0.05 V off. The measured values were interpolated or scaled from other doses, and the other elements and quantities are unchecked at this one. No measured shift was compared for Ga. Measured with Sc alone, in other stacks: −0.05 V for a whole film of its oxide, with fixed charge taken out (Adachi et al., ECS Transactions 11(4), 157, 2007).", "limits": "There is no silicon channel, gate metal or fixed charge, and the layer was put at the interface by hand. The potentials have no explicit long-range electrostatics. PET-MAD's energies favour large dipoles more than r²SCAN's do, so it probably exaggerates differences between layers. The slab's free faces can set its gap. The melt's height is fixed by an assumed volume for each oxide, which the added thickness mostly repeats.", "note": "This is one small glass. Its step scatters from glass to glass by 0.6 to 1.2 V, depending on the layer, so only the mean of many is a prediction. A state's shares are as the DFT code divides it among the atoms, and another division would give other shares.", "zero_of_the_shifts": "The blank only adds HfO₂ to HfO₂, which should shift nothing, yet its vacuum step lies 0.21 ± 0.05 V from that of the stack with no layer, for an unknown cause. So the zero of these shifts is unsure by about that much, and those from the blank were mostly more negative than the measured ones. This layer's mean shift is negative from the blank and positive from the stack with no layer, so the calculation doesn't show which way it moves a threshold.", "threshold_shift_of_all_cells_V": {"mean": -0.055, "standard_error": 0.077, "cells": 127, "mean_from_the_stack_with_no_layer": 0.153}, "r2SCAN": {"vacuum_step_hafnia_less_silica_eV": -0.55, "slab_gap_eV": 3.949, "highest_filled_state_shares": {"O": 0.94, "Si": 0.0, "Hf": 0.05, "Ga": 0.0, "Sc": 0.0}, "lowest_empty_state_shares": {"O": 0.48, "Si": 0.04, "Hf": 0.42, "Ga": 0.05, "Sc": 0.01}, "threshold_shift_V": -0.821, "largest_force_left_eV_per_angstrom": 0.069, "dopants": {"Ga": {"effective_coordination_number": 4.23, "oxygen_bond_angstrom": 1.888, "share_of_its_oxygens_on_Si": 0.25, "share_of_its_oxygens_on_Hf": 0.88}, "Sc": {"effective_coordination_number": 4.19, "oxygen_bond_angstrom": 2.037, "share_of_its_oxygens_on_Si": 0.22, "share_of_its_oxygens_on_Hf": 0.78}}, "Si_O_Si_bridges": 43, "oxygens_on_one_Si": 10, "O_O_bonds": 0}, "structure_from_the_learned_potentials": {"cell_angstrom": [10.5, 10.5, 28.0], "elements": "O O O O O O O O O Si O O Si Si O Si Si Si O O O O O O O Si O O O O O Si O O O O O O O O O O Si Si Si O Si O O O Si O O O Si Si O O Si Si Si O Si O Si Si O O Si O Si Si O Hf O O O O O O O Hf Hf O O O Hf Hf O Hf O O O Hf Hf O Hf O O O Hf O O O O O O Hf O O O O Hf O O Hf O Hf Hf O O O O Hf O Hf O O O O O Hf O Hf Hf O Hf Hf O Hf O Hf O O O Ga O Ga O O Sc O O Sc", "tags": "1001000100101011101011011101100011011110001100100000001011101111101100002221211212211121211222111111121212112122211111221221121112222212212221221111111111", "positions_angstrom": [[2.012, 1.773, 10.595], [7.977, 2.748, 7.065], [0.426, 9.484, 7.647], [0.173, 6.55, 11.906], [2.584, 2.646, 5.937], [4.185, 0.449, 6.398], [9.515, 9.741, 5.46], [1.404, 5.292, 9.934], [2.039, 4.202, 7.964], [7.746, 1.691, 8.26], [0.135, 0.399, 12.063], [6.371, 1.012, 7.804], [3.127, 1.749, 9.384], [0.568, 9.525, 6.021], [4.225, 3.611, 13.412], [5.066, 4.408, 9.547], [1.554, 5.857, 11.424], [9.56, 9.828, 8.435], [6.464, 10.28, 10.434], [1.297, 8.131, 5.523], [8.447, 6.206, 10.477], [4.112, 0.571, 9.854], [8.597, 4.931, 5.823], [8.973, 8.53, 12.076], [7.487, 2.148, 9.806], [1.767, 0.542, 11.659], [0.085, 3.268, 6.435], [9.666, 9.638, 17.592], [5.18, 4.459, 11.157], [8.351, 9.051, 7.679], [9.152, 0.88, 8.265], [5.559, 10.349, 7.056], [1.489, 9.611, 15.154], [6.871, 4.149, 13.21], [2.138, 6.81, 7.699], [5.446, 7.5, 17.452], [9.707, 9.543, 9.981], [5.964, 2.052, 11.96], [2.541, 0.812, 13.011], [9.245, 4.48, 8.407], [2.243, 1.184, 8.09], [7.773, 6.522, 7.774], [9.091, 6.878, 11.871], [3.056, 8.431, 11.567], [9.147, 3.828, 6.899], [1.614, 5.299, 5.64], [5.558, 3.587, 12.482], [8.038, 7.598, 5.438], [1.598, 0.23, 5.688], [6.657, 4.666, 9.034], [1.607, 3.85, 6.445], [4.051, 5.562, 8.957], [10.165, 6.702, 6.803], [6.602, 9.758, 5.917], [6.939, 1.202, 11.015], [1.216, 6.734, 6.364], [2.957, 5.636, 14.738], [7.074, 0.038, 16.684], [5.042, 9.777, 9.837], [2.69, 1.112, 6.52], [7.496, 10.401, 15.078], [1.977, 4.753, 12.512], [9.4, 9.972, 11.486], [4.51, 8.678, 10.879], [2.777, 4.255, 13.861], [8.066, 5.465, 8.955], [4.202, 3.006, 9.207], [8.295, 0.677, 11.824], [8.619, 6.443, 6.402], [5.19, 9.317, 8.288], [2.451, 5.576, 8.712], [8.099, 9.102, 6.068], [5.578, 3.929, 20.745], [4.108, 7.43, 22.132], [2.812, 2.183, 22.507], [1.254, 1.076, 16.824], [5.255, 9.179, 22.558], [6.918, 5.469, 18.858], [2.455, 7.269, 17.0], [8.107, 3.931, 20.555], [4.178, 7.918, 15.359], [6.694, 5.679, 21.036], [1.444, 2.182, 21.032], [1.999, 2.245, 18.975], [7.751, 1.353, 14.469], [6.263, 9.536, 14.58], [1.445, 9.181, 21.03], [0.533, 7.427, 17.89], [0.006, 2.179, 22.559], [5.097, 9.393, 16.282], [7.156, 9.118, 18.914], [2.813, 9.184, 22.505], [2.811, 5.686, 22.506], [4.108, 0.429, 22.135], [7.747, 4.98, 14.846], [10.45, 1.306, 14.845], [4.376, 5.702, 16.393], [6.885, 2.108, 18.879], [9.324, 6.643, 18.21], [9.419, 3.706, 14.381], [2.26, 7.739, 14.919], [2.858, 7.431, 20.548], [1.627, 8.987, 18.858], [5.253, 5.679, 22.558], [2.078, 9.601, 10.981], [8.062, 5.682, 22.512], [3.61, 3.905, 16.782], [7.945, 3.696, 18.467], [0.328, 3.932, 20.746], [7.813, 6.883, 15.98], [0.329, 7.432, 20.745], [0.006, 9.181, 22.558], [9.359, 7.431, 22.138], [4.13, 9.584, 18.17], [8.479, 4.153, 16.608], [2.46, 4.139, 18.334], [2.817, 8.338, 13.131], [10.248, 2.976, 16.233], [4.107, 3.929, 22.136], [8.108, 0.431, 20.553], [0.86, 4.21, 17.117], [8.064, 2.183, 22.513], [8.109, 7.43, 20.554], [2.315, 1.098, 14.976], [1.448, 5.93, 18.966], [6.695, 2.181, 21.038], [3.892, 0.47, 15.947], [8.937, 9.53, 14.924], [4.009, 5.69, 18.46], [2.858, 0.432, 20.549], [5.58, 0.431, 20.746], [9.36, 0.43, 22.136], [0.329, 0.431, 20.742], [1.443, 5.683, 21.032], [3.596, 7.665, 18.627], [5.254, 2.18, 22.562], [6.696, 9.181, 21.035], [8.178, 0.333, 18.385], [5.582, 7.43, 20.744], [9.358, 3.93, 22.139], [8.063, 9.184, 22.51], [7.459, 7.237, 18.087], [2.855, 3.931, 20.551], [0.005, 5.681, 22.56], [0.239, 7.36, 15.717], [9.082, 7.67, 14.951], [1.944, 3.101, 14.626], [10.488, 10.266, 16.044], [8.576, 6.504, 13.426], [5.993, 4.948, 15.696], [2.524, 0.396, 18.339], [2.679, 6.957, 11.065], [9.267, 2.091, 17.871], [9.252, 1.98, 13.455]]}, "structure_after_r2SCAN": {"cell_angstrom": [10.5, 10.5, 28.0], "elements": "O O O O O O O O O Si O O Si Si O Si Si Si O O O O O O O Si O O O O O Si O O O O O O O O O O Si Si Si O Si O O O Si O O O Si Si O O Si Si Si O Si O Si Si O O Si O Si Si O Hf O O O O O O O Hf Hf O O O Hf Hf O Hf O O O Hf Hf O Hf O O O Hf O O O O O O Hf O O O O Hf O O Hf O Hf Hf O O O O Hf O Hf O O O O O Hf O Hf Hf O Hf Hf O Hf O Hf O O O Ga O Ga O O Sc O O Sc", "tags": "1001000100101011101011011101100011011110001100100000001011101111101100002221211212211121211222111111121212112122211111221221121112222212212221221111111111", "positions_angstrom": [[2.032, 1.794, 10.576], [7.977, 2.748, 7.065], [0.426, 9.484, 7.647], [0.234, 6.554, 11.853], [2.584, 2.646, 5.937], [4.185, 0.449, 6.398], [9.515, 9.741, 5.46], [1.396, 5.213, 9.917], [2.039, 4.202, 7.964], [7.746, 1.691, 8.26], [0.208, 0.38, 12.04], [6.371, 1.012, 7.804], [3.146, 1.761, 9.369], [0.568, 9.525, 6.021], [4.332, 3.568, 13.401], [5.07, 4.406, 9.539], [1.605, 5.865, 11.362], [9.56, 9.828, 8.435], [6.51, 10.278, 10.408], [1.297, 8.131, 5.523], [8.478, 6.204, 10.454], [4.151, 0.598, 9.842], [8.597, 4.931, 5.823], [9.034, 8.523, 12.056], [7.497, 2.16, 9.798], [1.83, 0.536, 11.615], [0.085, 3.268, 6.435], [9.958, 9.651, 17.502], [5.206, 4.425, 11.144], [8.351, 9.051, 7.679], [9.152, 0.88, 8.265], [5.559, 10.349, 7.056], [1.766, 9.614, 15.11], [7.006, 4.107, 13.115], [2.138, 6.81, 7.699], [5.679, 7.47, 17.321], [9.749, 9.528, 9.967], [5.997, 2.009, 11.952], [2.671, 0.772, 12.929], [9.245, 4.48, 8.407], [2.243, 1.184, 8.09], [7.773, 6.522, 7.774], [9.153, 6.875, 11.833], [3.06, 8.414, 11.436], [9.147, 3.828, 6.899], [1.614, 5.299, 5.64], [5.656, 3.56, 12.455], [8.038, 7.598, 5.438], [1.598, 0.23, 5.688], [6.657, 4.666, 9.034], [1.607, 3.85, 6.445], [4.051, 5.562, 8.957], [10.165, 6.702, 6.803], [6.602, 9.758, 5.917], [6.99, 1.191, 11.007], [1.216, 6.734, 6.364], [3.127, 5.63, 14.669], [7.326, -0.026, 16.594], [5.074, 9.799, 9.828], [2.69, 1.112, 6.52], [7.738, 10.363, 14.99], [2.132, 4.811, 12.452], [9.46, 9.962, 11.472], [4.547, 8.684, 10.85], [2.898, 4.263, 13.807], [8.066, 5.465, 8.955], [4.215, 3.012, 9.166], [8.369, 0.674, 11.769], [8.619, 6.443, 6.402], [5.19, 9.317, 8.288], [2.451, 5.576, 8.712], [8.099, 9.102, 6.068], [5.888, 3.882, 20.651], [4.418, 7.382, 22.039], [3.122, 2.136, 22.414], [1.561, 1.093, 16.713], [5.564, 9.132, 22.464], [7.205, 5.422, 18.765], [2.728, 7.213, 16.899], [8.417, 3.884, 20.461], [4.383, 7.934, 15.19], [7.004, 5.632, 20.942], [1.753, 2.135, 20.939], [2.283, 2.201, 18.884], [7.945, 1.328, 14.401], [6.532, 9.478, 14.461], [1.755, 9.134, 20.936], [0.811, 7.374, 17.807], [0.316, 2.132, 22.465], [5.335, 9.363, 16.137], [7.434, 9.078, 18.82], [3.123, 9.137, 22.411], [3.121, 5.638, 22.413], [4.418, 0.382, 22.041], [7.93, 4.943, 14.748], [10.632, 1.282, 14.777], [4.585, 5.685, 16.292], [7.188, 2.076, 18.785], [9.578, 6.648, 18.087], [9.621, 3.695, 14.23], [2.454, 7.717, 14.843], [3.168, 7.384, 20.454], [1.912, 8.932, 18.767], [5.562, 5.632, 22.464], [2.106, 9.615, 10.884], [8.372, 5.635, 22.418], [3.816, 3.875, 16.652], [8.246, 3.658, 18.362], [0.638, 3.885, 20.652], [8.025, 6.849, 15.913], [0.639, 7.384, 20.651], [0.316, 9.134, 22.464], [9.668, 7.384, 22.044], [4.37, 9.565, 18.017], [8.71, 4.124, 16.483], [2.715, 4.093, 18.236], [2.811, 8.208, 12.98], [10.504, 2.997, 16.087], [4.416, 3.881, 22.042], [8.418, 0.384, 20.46], [1.077, 4.195, 17.075], [8.374, 2.136, 22.419], [8.419, 7.383, 20.46], [2.583, 1.108, 14.903], [1.73, 5.897, 18.876], [7.005, 2.134, 20.944], [4.212, 0.479, 15.747], [9.183, 9.505, 14.842], [4.266, 5.652, 18.352], [3.167, 0.384, 20.455], [5.89, 0.384, 20.652], [9.67, 0.382, 22.043], [0.639, 0.384, 20.648], [1.753, 5.635, 20.938], [3.87, 7.632, 18.533], [5.564, 2.133, 22.469], [7.006, 9.133, 20.941], [8.445, 0.3, 18.288], [5.892, 7.383, 20.651], [9.668, 3.883, 22.046], [8.373, 9.136, 22.417], [7.698, 7.195, 17.993], [3.165, 3.884, 20.458], [0.315, 5.634, 22.466], [0.462, 7.333, 15.63], [9.289, 7.649, 14.906], [2.032, 3.116, 14.556], [10.752, 10.283, 15.96], [8.689, 6.483, 13.381], [6.191, 4.923, 15.593], [2.777, 0.354, 18.258], [2.649, 6.99, 10.823], [9.533, 2.054, 17.721], [9.432, 1.952, 13.373]]}, "run_times": ["melt and quench of 2 cells with the learned potential PET-MAD, 64 runs (154 atoms): 1,962 to 5,348 s each on 4 vCPUs (AMD EPYC, Intel Xeon).", "r²SCAN relaxation, 128 runs (154 atoms): 89 to 797 s each on 16 vCPUs (AMD EPYC, Intel Xeon).", "HSE06 single point, 4 runs (154 atoms): 390 to 873 s each on 16 vCPUs (AMD EPYC, Intel Xeon)."]}